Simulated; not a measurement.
{"material": "amorphous Ge₁₉Te₄₄S₃₇", "nominal_atomic_percent": {"Ge": 19.0, "S": 37.0, "Te": 44.0}, "how_its_cells_were_made": "A learned potential (a NEP) cooled 6 melts of about 100 atoms (starting temperature 1200 K) at 0.7 K/ps, under 0.3 GPa, and another, PET-MAD, annealed them. VASP, in r²SCAN+rVV10 without spin, then relaxed each glass's atoms and volume at 0 K. The melts were cooled under a load, which was chosen to bring six trial glasses near their measured densities. So fast a quench leaves more disorder than a real glass has, and the composition may really crystallise or unmix.", "caution": "Some of these results are doubtful; see the notes after them.", "cell": "Number 6 of 6. One cell's values scatter about the glass's.", "atoms_in_the_cell": {"Ge": 19, "S": 37, "Te": 44}, "structure": {"method": "A learned potential's quench, last relaxed in r²SCAN+rVV10 by our DFT code.", "cubic_cell_side_angstrom": 14.715, "positions_angstrom": {"Ge": [[11.77, 5.31, 5.57], [6.32, 0.36, 8.16], [3.44, 11.55, 0.75], [3.85, 10.37, 4.1], [2.89, 2.66, 3.43], [0.27, 4.46, 4.61], [7.24, 8.86, 13.04], [5.17, 13.01, 5.88], [2.23, 0.36, 0.81], [5.69, 4.65, 4.51], [8.92, 4.87, 6.43], [0.31, 3.62, 1.31], [5.47, 8.3, 10.34], [4.61, 10.96, 12.22], [5.08, 13.98, 13.79], [8.18, 14.57, 5.18], [5.45, 8.0, 4.71], [7.03, 2.12, 11.23], [6.03, 6.12, 7.6]], "S": [[5.25, 6.4, 3.17], [10.22, 6.72, 6.41], [5.55, 1.87, 9.57], [3.99, 1.13, 14.37], [4.5, 6.7, 9.1], [4.47, 0.13, 6.92], [7.76, 4.88, 8.33], [11.99, 5.9, 3.44], [13.93, 3.07, 3.18], [3.47, 8.69, 5.53], [7.45, 8.78, 9.59], [6.02, 9.94, 3.75], [3.82, 13.04, 12.18], [9.3, 0.9, 3.57], [14.13, 5.43, 0.37], [3.3, 12.37, 4.8], [7.88, 1.33, 6.85], [7.65, 8.91, 0.49], [3.98, 10.0, 10.32], [3.64, 9.95, 13.96], [1.95, 3.18, 5.38], [2.49, 4.0, 1.7], [6.83, 11.01, 12.5], [1.21, 6.27, 3.64], [5.12, 2.7, 3.6], [5.42, 7.64, 12.5], [7.91, 4.41, 4.5], [2.67, 10.05, 2.26], [13.23, 11.1, 6.13], [10.65, 3.45, 6.16], [2.4, 0.52, 3.03], [6.41, 13.69, 4.14], [5.32, 12.72, 0.95], [4.62, 4.85, 6.43], [1.67, 12.93, 0.52], [6.94, 7.72, 6.33], [13.83, 5.05, 6.44]], "Te": [[1.02, 6.47, 10.92], [0.26, 8.16, 4.73], [0.45, 8.45, 12.84], [11.05, 10.16, 0.29], [11.47, 2.68, 14.05], [13.68, 10.62, 0.67], [14.17, 13.1, 12.46], [12.35, 9.74, 10.95], [11.83, 5.98, 9.34], [9.64, 12.83, 6.34], [1.6, 3.77, 9.04], [7.38, 14.71, 12.81], [0.12, 1.52, 14.5], [11.34, 9.68, 6.13], [9.77, 12.74, 0.57], [6.84, 12.88, 9.44], [0.29, 11.84, 10.21], [12.66, 8.34, 3.23], [3.83, 4.5, 12.67], [9.48, 2.14, 10.35], [14.01, 2.23, 9.51], [11.53, 13.43, 9.15], [2.04, 13.66, 9.04], [13.14, 8.28, 8.75], [8.04, 0.51, 1.54], [13.44, 1.07, 7.14], [12.09, 14.17, 1.02], [6.54, 4.55, 11.96], [13.97, 11.22, 3.51], [10.18, 4.24, 12.13], [0.81, 13.95, 6.66], [10.2, 3.8, 1.52], [9.68, 10.96, 4.3], [9.11, 7.84, 11.54], [8.65, 6.67, 0.91], [1.25, 7.08, 0.33], [10.17, 11.21, 10.08], [7.64, 3.22, 0.88], [11.9, 14.62, 11.59], [10.75, 6.92, 13.86], [13.4, 5.21, 11.56], [6.2, 11.16, 7.36], [2.54, 2.55, 11.37], [12.55, 13.66, 3.63]]}}, "density": {"method": "The volume that VASP's r²SCAN+rVV10 gave after the learned potential's quench.", "known_error": "It was about 4% under the measured density in 32 chalcogenide glasses and films.", "g_per_cm3": 4.26}, "thermal_conductivity": {"method": "Calculated by the harmonic theory of Allen and Feldman, in r²SCAN+rVV10 without spin, by our plane-wave PAW DFT code. That relaxed the cell's atoms again at its volume, to 0.003 eV/Å, and found its force constants by perturbation theory, at 300 eV and Γ. They were interpolated to 4×4×4 wavevectors. The long-ranged forces of the Born charges are left out in this cell, where the filled and empty levels at that k-point, which may be a defect's, lie within 0.5 eV, and the levels there are smeared by 0.05 eV. A mode's diffusivity sums its couplings to the others by the heat flux, and we gave that sum's delta function a Gaussian's standard deviation of 0.43 meV, which is four spacings of the lower half of the modes. The modes have Bose–Einstein statistics, and the structure is frozen at every temperature. Anharmonicity, the long free paths of sound waves, any electrons' heat and a film's interfaces are left out.", "known_error": "It usually reads low, and it failed its check on changes. For about 35 chalcogenide glasses and films at room temperature, it gave a median of about 0.75 of the measured value, and 0.6 to 1.15 for eight in ten. Most bulk selenides read about 0.7, as did Ge₂Sb₂Te₅, the best-measured film, while one laboratory's films and two Te-rich glasses mostly read high. It followed the changes among bulk Ge–Ga–Se glasses, but among like tellurides it did worse than assuming none. Other temperatures are unchecked, and many such glasses soften or crystallise below 600 K.", "at_300_k_w_per_m_k": 0.139, "along_x_y_and_z_at_300_k_w_per_m_k": [0.118, 0.161, 0.14], "by_temperature_w_per_m_k": {"100 K": 0.121, "150 K": 0.13, "200 K": 0.135, "250 K": 0.138, "300 K": 0.139, "400 K": 0.141, "500 K": 0.142, "600 K": 0.143}}, "notes_on_the_results": {"caution": ["Some or all of this glass's cells have partly unmixed, into domains about as wide as a cell. So the values can depend on the cell's size, and needn't be a uniform glass's. "]}, "run_times": ["r²SCAN+rVV10 relaxation, perturbation theory and Allen–Feldman sums in our DFT code (100 atoms): 754 s on 16 vCPUs (AMD EPYC)."]}